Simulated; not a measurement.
{"material": "I4/mcm Ir₃Si(110) on P4/mmm MnPt(110)", "family": "joints between two conductors", "design": {"substrate": "MnPt", "film": "Ir3Si", "fit": 1}, "method": "One abrupt interface between two stoichiometric slabs in vacuum, at 0 K, with the film strained to the substrate. Indices are on the axes of each space group's standard setting. Each crystal was relaxed beforehand in r²SCAN+rVV10 in VASP. The learned potential PET-MAD ranked its faces and endings, and with D3 chose the arrangement, and but for magnetic metals and some other magnets set the film's thinning and inner displacements and each slab's far face, which DFT holds as they are. r²SCAN+rVV10 in our DFT code (PAW, 480 eV, dipole correction) relaxed up to 6 Å on each side of the interface, and the same atoms of each slab alone, for up to three pairs of endings. The values are those of the pair with the highest work of separation less the cost of its two cuts, which is the potential's less what the bare slabs gain in DFT.", "check_against_measurements": {"summary": "The works were compared with published values for 30 pairs. The 6 pairs of solid elements, whose values rest on estimated surface energies, were 0.27 J/m² off (root mean square), but the 24 of a metal on a carbide, nitride or boride, mostly measured as liquid drops and then raised by 28% (the median by which the solid metals' calculated surface energies exceed their liquids' measured surface tensions), were 1.3 J/m² too high on average, and their differences hardly beat predicting none (1.15 against 1.26 J/m²). The work functions of 41 faces, nearly all of elements, were 0.31 eV off, and 0.11 eV too low on average. Works between other compounds, and the distance, are unchecked. About a fifth of the library was added after this comparison: most of its magnets, ordered alloys and semimetals, every crystal of over 24 atoms, and those with Pr, Nd or a noble gas.", "properties": {"work of separation": {"bar": "missed, with an error in a change of 1.18 J/m², against a bar of 0.45 and 1.44 for predicting no change", "least_change_taken_as_resolved": "1.45 J/m²"}, "contact potential": {"bar": "missed, with an error in a change of 0.41 eV, against a bar of 0.30 and 0.82 for predicting no change", "least_change_taken_as_resolved": "0.45 eV"}}}, "warnings": ["r²SCAN often makes a magnetic metal's moments too large, as it may MnPt's.", "Nothing tests how far the two crystals would react in time, or whether this interface could be grown. Other faces, endings or oxygen contents can give very different values."], "substrate": {"formula": "MnPt", "space_group": "P4/mmm", "lattice_lengths_A": [2.826, 2.826, 3.649], "face": "(110)", "cells_in_the_ending": 1, "outer_planes_before_relaxing": "MnPt, MnPt at 2.0 Å", "on_the_relaxed_bare_face": "each element's outermost atom lies at a depth of 0.0 Å for Mn and 0.2 Å for Pt", "bare_work_function_eV": 4.57}, "film": {"formula": "Ir3Si", "space_group": "I4/mcm", "lattice_lengths_A": [5.228, 5.228, 7.962], "face": "(110)", "cells_in_the_ending": 1, "outer_planes_before_relaxing": "Ir, Ir₂ at 0.5 Å, Ir at 1.0 Å, Ir₂Si₂ at 2.3 Å", "on_the_relaxed_bare_face": "each element's outermost atom lies at a depth of 0.0 Å for Ir and 2.2 Å for Si", "note": "The lattice lengths are the unstrained crystal's, and the bare levels the strained film's.", "bare_work_function_eV": 5.33}, "fit": "1 cell of Ir₃Si(110) on 2 of MnPt(110), with [1-1-1] along [1-11], in 29.2 Å² and 56 atoms; the film is strained by +0.4% and −1.3% in the plane and +0.5% along its normal", "values": {"work_of_separation_J_per_m2": 5.21, "shortest_distance_across_A": 2.54, "contact_potential_eV": 0.76}, "standard_errors": {}, "definitions": {"work_of_separation_J_per_m2": "The energy to part the interface into two relaxed slabs, with the film still strained.", "shortest_distance_across_A": "The shortest distance between an atom of the substrate and one of the film.", "contact_potential_eV": "The film's work function less the substrate's, on the bare faces that join."}, "search": ["the learned potential PET-MAD, with D3's dispersion, relaxed 30 placings of 3 pairs of endings, and has a work of separation of 6.69 J/m² for this one", "MnPt ends, before relaxing and in one cell of its face, in MnPt, MnPt at 2.0 Å", "Ir₃Si ends, before relaxing and in one cell of its face, in Ir, Ir₂ at 0.5 Å, Ir at 1.0 Å, Ir₂Si₂ at 2.3 Å", "MnPt's (110) is (100) on the fcc-like axes that are often used for it", "the potential has no spin, and was given V in place of Mn", "in the search, magnetic MnPt kept its bulk's structure throughout"], "other_endings": ["in the same DFT with Ir₃Si ending in Ir₂Si₂, Ir at 1.4 Å, Ir₂ at 1.8 Å, Ir at 2.3 Å, which ranks 0.58 J/m² behind: contact potential +0.50 eV and work of separation 4.77 J/m², with a bare work function of 5.07 eV for Ir₃Si and Ir–Mn nearest across (its joined cell's furthest atom, of Mn, moved 0.24 Å)"], "bonding": "shortest distance across 2.54 Å (Ir–Mn, the film's atom first); contacts within 1.17 times their covalent radii and 0.7 Å of both atoms' shortest: Ir–Mn 27.4 per nm² at 2.54–3.14 Å, Ir–Pt 27.4 per nm² at 2.63–2.88 Å", "magnetism": ["bulk MnPt is antiferromagnetic, with 4.0 µB on Mn, which came lowest from 6 collinear starts in VASP's r²SCAN before it was relaxed, by 72 meV for each magnetic atom; longer and non-collinear orders weren't tried, and the real crystal's may differ", "in our DFT code's spheres, which differ from VASP's, its magnetic atoms nearest the interface have 3.7 µB on Mn, against 4.2 µB on Mn at the bare face; inside the slab they have 4.0 µB on Mn", "MnPt's cells are counted as magnetic ones, and its slab's moments needn't cancel", "with spins started as in the bulk, the joined cell has −1.6 µB, and its parts 0.0"], "moments_of_the_structures_atoms_bohr_magnetons": [-0.04, -4.24, 4.04, -0.02, -0.0, -4.03, 4.0, -0.01, -0.0, -3.94, 3.71, 0.05, -0.04, -4.24, 4.04, -0.02, -0.0, -4.02, 4.0, -0.01, -0.0, -4.06, 3.71, 0.05, -0.0, -0.0, 0.0, 0.0, -0.0, -0.0, -0.0, -0.0, -0.0, -0.0, 0.0, 0.0, -0.0, -0.0, -0.0, -0.0, -0.01, -0.01, 0.0, 0.0, -0.02, -0.03, -0.03, -0.02, -0.03, -0.03, -0.0, -0.0, 0.04, -0.06, -0.06, -0.0], "structure": {"cell_A": [[3.649, 3.996, 0.0], [-3.649, 3.996, 0.0], [0.0, 0.0, 38.4]], "symbols": "Pt Mn Mn Pt Pt Mn Mn Pt Pt Mn Mn Pt Pt Mn Mn Pt Pt Mn Mn Pt Pt Mn Mn Pt Ir Ir Si Si Ir Ir Ir Ir Ir Ir Si Si Ir Ir Ir Ir Ir Ir Si Si Ir Ir Ir Ir Ir Ir Si Si Ir Ir Ir Ir", "substrate_atoms": 24, "positions_from_the_learned_potential_A": [[-1.82, 4.0, 6.76], [0.0, 2.0, 6.76], [0.0, 0.0, 8.75], [1.82, 2.0, 8.75], [-1.82, 4.0, 10.75], [0.0, 2.0, 10.75], [0.0, 0.0, 12.75], [1.82, 2.0, 12.75], [-1.82, 4.0, 14.75], [0.0, 2.0, 14.75], [0.0, 0.0, 16.75], [1.82, 2.0, 16.75], [1.82, 4.0, 6.76], [-0.0, 5.99, 6.76], [0.0, 4.0, 8.75], [-1.82, 2.0, 8.75], [1.82, 4.0, 10.75], [-0.0, 5.99, 10.75], [0.0, 4.0, 12.75], [-1.82, 2.0, 12.75], [1.82, 4.0, 14.75], [-0.0, 5.99, 14.75], [0.0, 4.0, 16.75], [-1.82, 2.0, 16.75], [1.38, 1.97, 31.64], [-1.38, 2.03, 31.64], [-0.01, 0.07, 31.52], [0.02, 3.92, 31.52], [0.0, 5.99, 30.34], [-1.83, 4.0, 29.76], [1.83, 4.0, 29.81], [0.0, 2.01, 29.33], [1.37, 5.97, 27.95], [-1.36, 6.03, 27.95], [-0.02, 4.01, 27.91], [-3.63, 3.99, 27.92], [0.0, 2.0, 26.58], [1.82, 4.0, 26.06], [-1.82, 4.0, 26.13], [0.0, 6.0, 25.61], [1.35, 1.96, 24.24], [-1.35, 2.04, 24.24], [3.62, 3.99, 24.23], [0.03, 4.01, 24.24], [-0.0, 6.0, 22.87], [-1.83, 4.0, 22.36], [1.82, 4.0, 22.42], [-0.0, 2.0, 21.9], [1.38, 5.97, 20.58], [-1.38, 6.02, 20.58], [-0.01, 3.96, 20.5], [0.02, 0.03, 20.5], [-0.0, 2.0, 19.0], [1.82, 4.0, 18.63], [-1.83, 4.0, 18.64], [-0.0, 5.99, 18.44]], "relaxed_positions_A": [[-1.82, 4.0, 6.76], [0.0, 2.0, 6.76], [0.0, 0.0, 8.75], [1.82, 2.0, 8.75], [-1.82, 4.0, 10.75], [0.0, 2.0, 10.75], [0.0, -0.0, 12.75], [1.84, 2.0, 12.74], [-1.82, 4.0, 14.74], [-0.0, 2.0, 14.67], [-0.0, -0.06, 16.75], [1.61, 2.0, 16.74], [1.82, 4.0, 6.76], [0.0, 5.99, 6.76], [0.0, 4.0, 8.75], [-1.82, 2.0, 8.75], [1.82, 4.0, 10.75], [0.0, 5.99, 10.75], [-0.0, 4.0, 12.75], [-1.84, 2.0, 12.74], [1.82, 4.0, 14.74], [0.0, 5.99, 14.81], [0.0, 4.06, 16.75], [-1.61, 2.0, 16.74], [1.38, 1.97, 31.67], [-1.38, 2.03, 31.67], [-0.01, 0.07, 31.55], [0.02, 3.92, 31.55], [0.0, 5.99, 30.37], [-1.83, 4.0, 29.79], [1.83, 4.0, 29.84], [0.0, 2.01, 29.36], [1.37, 5.97, 27.98], [-1.36, 6.03, 27.98], [-0.02, 4.01, 27.94], [-3.63, 3.99, 27.95], [0.0, 1.99, 26.61], [1.82, 4.0, 26.09], [-1.82, 4.0, 26.16], [0.0, 6.0, 25.64], [1.35, 1.96, 24.27], [-1.35, 2.04, 24.27], [3.62, 3.99, 24.26], [0.03, 4.0, 24.27], [-0.0, 5.99, 22.9], [-1.83, 4.0, 22.4], [1.83, 4.0, 22.44], [0.0, 2.0, 21.91], [1.36, 5.98, 20.59], [-1.36, 6.01, 20.59], [-0.02, 3.98, 20.52], [0.02, 0.01, 20.52], [-0.0, 2.0, 19.13], [1.82, 4.0, 18.69], [-1.82, 4.0, 18.7], [-0.0, 5.99, 18.39]], "largest_force_eV_per_A": 0.028}, "run_times": ["structure search with the learned potential PET-MAD and D3 (56 atoms): 163 s on 16 vCPUs (AMD EPYC).", "r²SCAN+rVV10 relaxation of a slab in our DFT code, 5 runs (24 to 56 atoms): 92 to 771 s each on 16 vCPUs (Intel Xeon).", "r²SCAN+rVV10 single point of a slab in our DFT code, 5 runs (24 to 56 atoms): 51 to 409 s each on 16 vCPUs (Intel Xeon)."]}